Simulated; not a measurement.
{"subject": "Segregation of S in place of Al to the Σ3 (112)[1-10] symmetric tilt boundary of RuAl (CsCl type)", "series": ["Guests in place of Al at the Σ3 (112)[1-10] symmetric tilt boundary of RuAl (CsCl type), in which the guest changes", "S in place of Al at the grain boundaries of RuAl (CsCl type), in which the boundary changes"], "method": "Plane-wave PAW r²SCAN, at a cutoff of 450 eV, with no spin–orbit coupling, zero-point energy or entropy. The periodic cell has 176 sites and one guest for every 0.87 nm² of the boundary, 9.9 Å from its images. Its size is fixed, and its second boundary, whose atoms are held, is 13.5 Å away. The learned potential PET-MAD proposed forms at the boundary from 30 starts. r²SCAN relaxed 3 of those forms, mostly the likeliest to be lowest. The perfect crystal, in a cell of 128 sites, was searched likewise. Throughout, the perfect crystal included, the guest replaces one Al atom. It may prefer another sort of site, which isn't compared here. A guest beside a vacancy wasn't tried, and a large one may lie lower there. Relaxations ran to 0.015 eV/Å, looser than the program's default, on 4 k-points with a Gaussian smearing of 0.25 eV. Each energy is a single point on 24 k-points, at a smearing of 0.15 eV, with a search for lower electronic states, extrapolated to no smearing. In those the program solves a few k-points and interpolates to the rest, which isn't its default, and the search's trials take a coarser mesh. The other cells' meshes are about as dense. The other methods are such single points on r²SCAN's lowest structures, scaled to their own volume of RuAl: PBEsol (360 eV, lengths × 0.9975) and RPBE (360 eV, lengths × 1.0131). Neighbours are an element's atoms up to 1.25 times as far as its nearest. A segregation energy is a form's energy less that of the guest's lowest form in the perfect crystal, so a negative one means that the boundary binds it. Whether the guest would dissolve or precipitate isn't tested.", "known_errors": "In our tests on 6 cases in conducting compounds, twice the area moved the lowest segregation energy by 0.03 eV on average (3% of the mean size, and at most 0.05 eV), and the change in the work of separation by 0.02 eV on average (2% of the mean size, and at most 0.03 eV). Harder searches on other potentials found a form over 0.05 eV lower, in the bulk or at the boundary, in 1 of 20 random cases, and on the faces in 1 of 20. The wider cells were of NiAl, RuAl and TiN, the searches were in those, ZrN and TaN, and neither had a silicide or an antisite.", "lab_check": "Too few measurements could be compared to pass or fail our segregation energies in conducting compounds. Against the only one, a loosely measured free energy in NiAl, r²SCAN bound the guest too strongly, by 438% of the measured size.", "clean_boundary": {"method": "r²SCAN", "crystal": "CsCl type", "sigma": 3, "disorientation_deg": 60.0, "energy_J_m2": 0.633, "excess_volume_A": 0.14, "work_of_separation_J_m2": 4.86, "roomiest_hole_radius_A": 1.87, "roomiest_hole_radius_in_the_bulk_A": 1.67, "repeat_in_coincidence_cells": 1, "found_by": "A search of 1,492 trials on interatomic potentials, ranked by the learned PET-MAD, varied the grains' slide, the boundary's number of atoms and its repeat, at the crystal's composition. r²SCAN relaxed the lowest candidates, and this is the lowest of those that ended soundly, or the simplest that ties with it."}, "doubts": ["Some of these results are doubtful; see the notes after them."], "in_the_perfect_crystal": [{"form": "in place of Al", "r²SCAN": {"site_without_the_guest": {"neighbours": "8 Ru at a mean 2.58 Å and 6 Al at a mean 2.98 Å", "Voronoi_volume_A3": 13.3}, "guest_to_neighbours_A": {"Ru": [2.46, 2.46, 2.46, 2.46, 2.47, 2.47, 2.47, 2.47], "Al": [3.1, 3.1, 3.1, 3.1, 3.1, 3.1]}, "guest_Voronoi_volume_A3": 12.2, "largest_move_of_the_host_A": 0.12, "guest_Bader_charge_e": -0.59}}], "at_the_boundary": [{"form": "in place of Al, 1.4 Å from the plane", "such_places_per_nm2": 9.18, "r²SCAN": {"site_without_the_guest": {"neighbours": "7 Ru at a mean 2.59 Å and 6 Al at a mean 2.92 Å", "Voronoi_volume_A3": 13.7}, "guest_to_neighbours_A": {"Ru": [2.32, 2.36, 2.37, 2.37, 2.62, 2.66, 2.66], "Al": [2.85, 2.95, 2.95, 3.01, 3.22, 3.22]}, "guest_Voronoi_volume_A3": 12.8, "largest_move_of_the_host_A": 0.16, "guest_Bader_charge_e": -0.65, "segregation_energy_eV": -0.25}}, {"form": "in place of Al, 2.5 Å from the plane (the tightest site)", "such_places_per_nm2": 9.18, "r²SCAN": {"site_without_the_guest": {"neighbours": "8 Ru at a mean 2.59 Å and 6 Al at a mean 3.00 Å", "Voronoi_volume_A3": 13.4}, "guest_to_neighbours_A": {"Ru": [2.39, 2.41, 2.41, 2.42, 2.46, 2.46, 2.56, 2.64], "Al": [3.0, 3.09, 3.1, 3.11, 3.11, 3.28]}, "guest_Voronoi_volume_A3": 12.2, "largest_move_of_the_host_A": 0.24, "guest_Bader_charge_e": -0.58, "segregation_energy_eV": 0.13}}, {"form": "in place of Al, on the plane (the roomiest site)", "such_places_per_nm2": 4.59, "r²SCAN": {"site_without_the_guest": {"neighbours": "8 Ru at a mean 2.61 Å and 6 Al at a mean 3.04 Å", "Voronoi_volume_A3": 13.8}, "guest_to_neighbours_A": {"Ru": [2.31, 2.41, 2.41, 2.53, 2.55, 2.55, 2.56, 2.77], "Al": [3.06, 3.08, 3.21, 3.21, 3.22, 3.22]}, "guest_Voronoi_volume_A3": 13.0, "largest_move_of_the_host_A": 0.24, "guest_Bader_charge_e": -0.58, "segregation_energy_eV": 0.36}}], "lowest_form": {"segregation_energy_eV": {"r²SCAN": -0.25, "PBEsol": -0.25, "RPBE": -0.33}, "agreement": "The methods agree on the sign. In r²SCAN, PBEsol and RPBE the boundary binds the guest. They span 0.08 eV, or 24% of the largest."}, "cohesion": {"method": "The cell is parted at the weakest cut that was found for the clean boundary (others may be as weak) by 13 Å of vacuum, with a dipole correction, and relaxed. The change in the work of separation is the guest's energy on the faces less that in its lowest form at the boundary (Rice and Wang's measure), so a positive one strengthens it and a negative one embrittles it. This is ideal brittle parting, with no plasticity, and it matters only as far as the guest gathers there. r²SCAN relaxed 2 of the potential's forms on the faces.", "lab_check": "Too few measurements could be compared to pass or fail our changes to cohesion in conducting compounds. r²SCAN had the right sign for 0 of 2 guests that mechanical tests find to strengthen NiAl's boundaries, or for 2 of 2 with the guest left where the cut finds it. No other compound was checked.", "doubts": ["Some of these results are doubtful; see the notes after them."], "with_the_guest_in_its_lowest_form_on_or_just_under_either_face": {"form": "in place of Al, in the outermost plane of a face that ends in Al and Ru", "r²SCAN": {"site_without_the_guest": {"neighbours": "5 Ru at a mean 2.56 Å and 3 Al at a mean 2.90 Å"}, "guest_to_neighbours_A": {"Ru": [2.35, 2.39, 2.39, 2.4, 2.64], "Al": [2.88, 3.12, 3.13]}, "largest_move_of_the_host_A": 0.18, "guest_Bader_charge_e": -0.64, "change_in_work_function_eV": -0.07, "segregation_energy_eV": -2.11}, "change_in_work_of_separation_eV_per_guest": {"r²SCAN": -1.86, "PBEsol": -1.55, "RPBE": -1.77}, "at_this_coverage": {"r²SCAN": {"J_m2": -0.34, "percent_of_the_clean_work": -7.0}}, "agreement": "The methods agree on the sign. In r²SCAN, PBEsol and RPBE it lowers the work of separation of the boundary. They span 0.31 eV, or 17% of the largest."}, "with_the_guest_left_where_that_cut_finds_it": "the same form", "notes_on_the_results": {"doubts": ["In r²SCAN, on the faces, the cell without the guest is magnetic, which may be an artefact."]}}, "structure": {"about": "The lowest form at the boundary, relaxed in r²SCAN, in Å, from the guest outwards. The boundary is normal to z.", "cell": [[8.437, 5.167, 0.0], [-8.437, 5.167, 0.0], [0.0, 0.0, 27.069]], "atoms": "S 0.00 0.00 0.00; Ru 0.00 -0.75 -2.20; Ru 0.00 -2.36 0.17; Ru 1.98 0.93 -0.90; Ru -1.99 0.93 -0.90; Ru 0.00 2.61 0.20; Ru 2.07 -0.81 1.46; Ru -2.08 -0.81 1.46; Al 0.00 0.15 2.84; Al -2.18 -1.67 -1.07; Al 2.18 -1.67 -1.07; Al 0.00 1.85 -2.37; Al 2.18 1.80 1.55; Al -2.18 1.80 1.55; Ru 0.00 -2.42 2.76; Ru 0.00 2.74 2.72; Al 2.11 0.09 -3.43; Al -2.11 0.09 -3.43; Al 0.00 -3.36 -2.25; Al 4.21 0.09 0.12; Al -4.21 0.09 0.12; Al 2.07 -3.40 1.47; Al 2.11 3.54 -1.02; Al -2.11 3.54 -1.02; Al -2.08 -3.40 1.47; Ru -2.11 1.01 3.94; Ru 2.11 1.01 3.94; Ru 2.10 -2.50 -3.46; Ru -2.10 -2.50 -3.46; Al 2.10 -1.57 4.00; Al -2.10 -1.57 4.00; Ru 0.00 0.91 -4.70; Ru 2.12 2.67 -3.44; Ru -2.13 2.67 -3.44; Ru 4.22 -0.78 -2.25; Ru -4.22 -0.78 -2.26; Ru 4.23 -2.49 0.21; Ru -4.23 -2.49 0.21; Ru 0.00 4.39 -2.24; Al 0.00 -1.66 -4.69; Al 4.21 0.13 2.83; Al -4.21 0.13 2.83; Al 4.20 1.78 -2.25; Al -4.21 1.78 -2.25; Al 0.00 -5.09 0.14; Ru 0.00 -0.75 5.23; Al 0.00 1.83 5.22; Ru 4.17 -2.42 2.76; Ru -4.18 -2.42 2.76; Al 2.12 3.59 4.00; Al -2.12 3.59 4.00; Al 0.00 -5.03 2.85; Al 0.00 3.51 -4.68; Al 0.00 -3.34 5.22; Ru 2.11 -0.76 -5.89; Ru -2.11 -0.76 -5.88; Ru 0.00 -4.24 -4.68; Ru 4.22 0.93 -4.68; Ru -4.22 0.93 -4.68; Ru 6.33 0.97 -0.97; Ru -6.33 0.97 -0.97; Al 2.11 1.82 -5.88; Al -2.11 1.82 -5.88; Al 4.21 -1.65 -4.69; Al -4.21 -1.65 -4.69; Ru 6.33 -0.81 1.49; Ru -6.34 -0.81 1.49; Al 2.11 0.13 6.41; Al -2.11 0.13 6.41; Ru 4.21 -0.75 5.22; Ru -4.22 -0.75 5.22; Ru 0.00 4.41 5.21; Al -4.21 1.82 5.22; Al 4.22 1.82 5.22; Al 2.11 -3.35 -5.89; Al -2.11 -3.35 -5.89; Al 0.00 0.07 -7.14; Ru -2.11 -2.47 6.41; Ru 2.11 -2.47 6.41; Al 6.33 0.09 -3.44; Al -6.33 0.09 -3.44; Ru -2.11 2.70 6.41; Ru 2.11 2.70 6.41; Ru -6.32 1.02 3.93; Ru 6.32 1.02 3.93; Ru 0.00 -2.51 -7.12; Ru 0.00 2.66 -7.12; Ru 0.00 0.96 7.65; Al 0.00 -1.63 7.65; Al 4.22 0.07 -7.13; Al -4.22 0.07 -7.13; Al 0.00 3.54 7.65; Ru 2.11 0.96 -8.32; Ru -2.11 0.96 -8.32; Ru 4.22 -2.51 -7.12; Ru -4.22 -2.51 -7.12; Ru 6.33 -0.77 -5.88; Ru -6.33 -0.77 -5.88; Al 2.11 -1.62 -8.31; Al -2.11 -1.62 -8.31; Ru 0.00 -4.21 7.65; Al 0.00 -5.10 -7.13; Ru 4.22 0.96 7.65; Ru -4.22 0.95 7.65; Al 4.22 -1.63 7.65; Al -4.22 -1.63 7.65; Al 6.33 0.12 6.40; Al -6.33 0.12 6.40; Ru 2.11 -0.74 8.85; Ru -2.11 -0.74 8.85; Al 2.11 3.54 -8.31; Al -2.11 3.54 -8.31; Al 2.11 1.84 8.85; Al -2.11 1.84 8.85; Ru 0.00 -0.82 -9.60; Al 2.11 -3.32 8.85; Al -2.11 -3.32 8.85; Al 0.00 1.77 -9.54; Al 0.00 0.09 10.09; Al 0.00 -3.40 -9.54; Ru 0.00 -2.49 10.09; Ru 0.00 2.68 10.08; Ru 6.33 0.95 -8.32; Ru -6.33 0.95 -8.31; Ru 4.22 -0.82 -9.60; Ru -4.22 -0.82 -9.60; Ru 0.00 4.35 -9.60; Al 4.22 1.77 -9.54; Al -4.22 1.77 -9.54; Al 2.11 0.08 -10.69; Al -2.11 0.08 -10.69; Ru 6.33 -0.74 8.85; Ru -6.33 -0.74 8.85; Al 4.22 0.09 10.09; Al -4.22 0.09 10.09; Ru 4.22 -2.49 10.09; Ru -4.22 -2.49 10.09; Ru 2.11 -2.52 -10.80; Ru -2.11 -2.52 -10.80; Al 0.00 -5.08 10.09; Ru 2.11 2.64 -10.80; Ru -2.11 2.64 -10.80; Ru 2.11 0.97 11.28; Ru -2.11 0.97 11.28; Al 2.11 -1.61 11.27; Al -2.11 -1.61 11.27; Al 2.11 3.56 11.27; Al -2.11 3.56 11.27; Ru 0.00 1.03 -12.05; Al 0.00 -1.54 -12.05; Al 6.33 0.08 -10.69; Al -6.33 0.08 -10.69; Ru 0.00 -0.81 12.56; Al 0.00 3.63 -12.05; Al 0.00 1.78 12.50; Ru 0.00 -4.14 -12.05; Ru 4.22 1.03 -12.05; Ru -4.22 1.03 -12.05; Al 4.22 -1.54 -12.05; Al -4.22 -1.54 -12.05; Al 0.00 -3.39 12.50; Ru 6.33 0.97 11.28; Ru -6.33 0.97 11.28; Ru 4.22 -0.81 12.56; Ru -4.22 -0.81 12.56; Ru 0.00 4.36 12.56; Al 4.22 1.78 12.50; Al -4.22 1.78 12.50; Al 2.11 0.08 -13.41; Al -2.11 0.08 -13.41; Ru 2.11 -2.52 -13.31; Ru -2.11 -2.52 -13.31; Ru 2.11 2.64 -13.31; Ru -2.11 2.64 -13.31; Al 6.33 0.08 -13.41; Al -6.33 0.08 -13.41"}, "notes_on_the_results": {"doubts": ["In r²SCAN, at the boundary, the cell without the guest is magnetic, which may be an artefact."]}, "run_times": ["relaxations with the learned potential PET-MAD, which propose the guest's sites, 3 runs (128 to 176 atoms): 39 to 123 s each on 16 vCPUs (AMD EPYC, Intel Xeon).", "r²SCAN relaxation, 7 runs (128 to 176 atoms): 85 to 338 s each on 8 vCPUs (AMD EPYC).", "r²SCAN single point, with a search for lower electronic states, in the DFT code (128 atoms): 162 s on 16 vCPUs (AMD EPYC).", "r²SCAN single point, with a search for lower electronic states, in the DFT code, 7 runs (128 to 176 atoms): 35 to 101 s each on one H200.", "PBEsol stresses of the perfect crystal, for its lattice, in the DFT code (2 atoms): 5 s on 16 vCPUs (AMD EPYC).", "PBEsol single point, with a search for lower electronic states, in the DFT code (128 atoms): 83 s on 16 vCPUs (AMD EPYC).", "PBEsol single point, with a search for lower electronic states, in the DFT code, 4 runs (128 to 176 atoms): 17 to 28 s each on one H200.", "RPBE stresses of the perfect crystal, for its lattice, in the DFT code (2 atoms): 5 s on 16 vCPUs (AMD EPYC).", "RPBE single point, with a search for lower electronic states, in the DFT code (128 atoms): 125 s on 16 vCPUs (AMD EPYC).", "RPBE single point, with a search for lower electronic states, in the DFT code, 3 runs (128 to 176 atoms): 21 to 40 s each on one H100.", "RPBE single point, with a search for lower electronic states, in the DFT code, 2 runs (176 atoms): 24 to 63 s each on one H200.", "r²SCAN relaxation, 2 runs (176 atoms): 25 to 41 s each on one H200.", "r²SCAN relaxation, 2 runs (176 atoms): 566 to 1,067 s each on 16 vCPUs (AMD EPYC).", "PBEsol single point, with a search for lower electronic states, in the DFT code (176 atoms): 43 s on one H100."]}